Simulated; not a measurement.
{"formula": "Sn6Sb2AsTe3", "space_group": "C2/m", "property": "orbital make-up of the electronic states", "method": {"name": "r²SCAN+rVV10, with Löwdin's projections of the states", "program": "our DFT code", "known_error": "In our tests on 61 crystals, our DFT code and VASP agreed within 0.05 eV on a centre and 1 point on a share nine times in ten, but another choice of orbitals often changes a share by 10 to 60% of itself, and typically moves a centre by 0.1 eV, or by 0.3 for an early metal's d and 0.7 for a metal's p."}, "notes": ["Our DFT code projects the states on free atoms' orbitals, made orthogonal by Löwdin's method, and our own script averages over energy, so counts and shares are approximate.", "A shell's centre is the mean energy of the middle 80% of its filled states, over all its element's atoms, and its marks are the means around their 10% and 90% points. Its count includes its share of the bonds, so a formally empty shell has one too.", "Energies are from the Fermi level, and states are counted down to −17 eV. A shell may have gaps between its marks, so its centre is a mean and needn't be a level. Weight in a distant band can pull a mark far out, and the centre too.", "Densities of states are of both spins, and are converged to about 5%, except beside narrow peaks and in dips. Those at the Fermi level are averaged over about 0.1 eV, so beside a steep edge they take in its tail.", "The rest of the states lies in shells that aren't named, such as most elements' outer s, or in no orbital, as between the atoms.", "These states are calculated without spin–orbit coupling, which would split Sb 5p, Sn 5p and Te 5p."], "structure": {"cell": {"a": 7.485, "b": 12.908, "c": 7.561, "beta": 108.68}, "sites": [["Sn", "4i", 0.2421, 0, 0.7661], ["Sn", "8j", 0.2352, 0.1594, 0.23], ["Sb", "4g", 0, 0.3342, 0], ["As", "2a", 0, 0, 0], ["Te", "2d", 0, 0.5, 0.5], ["Te", "4h", 0, 0.1699, 0.5]], "relaxed_in": "r²SCAN+rVV10", "starting_structure": "a calculated one from the Alexandria database"}, "values": {"filled_shells": {"Sn 5s": {"electrons_per_atom": 1.7, "centre_eV": -6.56, "lower_mark_eV": -10.2, "upper_mark_eV": -1.3}, "Sn 5p": {"electrons_per_atom": 2.1, "centre_eV": null, "lower_mark_eV": null, "upper_mark_eV": -0.9}, "Sb 5s": {"electrons_per_atom": 1.6, "centre_eV": -9.27, "lower_mark_eV": -10.8, "upper_mark_eV": -4.5}, "Sb 5p": {"electrons_per_atom": 3.4, "centre_eV": -2.97, "lower_mark_eV": -7.4, "upper_mark_eV": -0.6}, "As 4s": {"electrons_per_atom": 1.7, "centre_eV": -10.8, "lower_mark_eV": -12.2, "upper_mark_eV": -5.4}, "As 4p": {"electrons_per_atom": 3.6, "centre_eV": -3.13, "lower_mark_eV": -7.3, "upper_mark_eV": -0.8}, "Te 5s": {"electrons_per_atom": 1.8, "centre_eV": -11.45, "lower_mark_eV": -12.5, "upper_mark_eV": -6.8}, "Te 5p": {"electrons_per_atom": 4.2, "centre_eV": -3.04, "lower_mark_eV": -6.5, "upper_mark_eV": -0.9}}, "states_at_the_fermi_level_per_eV_per_atom": 0.55, "mean_states_per_eV_per_atom_in_ranges_from_the_fermi_level": {"−1.5 to 0 eV": 0.49, "−0.3 to 0 eV": 0.51, "0 to 0.3 eV": 0.46, "0 to 1.5 eV": 0.32}, "shares_at_the_fermi_level_percent": {"Te 5p": 26, "Sn 5p": 22, "Sb 5p": 21, "Sn 5s": 20, "As 4p": 7, "Te 5s": 1, "Sb 5s": 1, "the rest": 3}, "states_at_the_fermi_level_per_eV_per_atom_of_its_element": {"Sn 5s": 0.21, "Sn 5p": 0.25, "Sb 5s": 0.024, "Sb 5p": 0.7, "As 4s": 0.025, "As 4p": 0.43, "Te 5s": 0.019, "Te 5p": 0.56}}, "ground_state": {"method": "r²SCAN+rVV10", "program": "our DFT code", "energy_above_hull_meV_per_atom": 38, "magnetic_order": "none"}, "notes_on_the_results": {"notes": ["Part of Sn 5p lies far down, among the s bands, which pull its lower mark down to −10.7 eV, and can pull its centre too, which comes out at −3.77 eV, so neither is given as a value.", "Within 1.5 eV of the Fermi level the density of states, per eV and atom and averaged over about 0.1 eV, is highest (0.66) at the upper end of that range. Within 1.5 eV of the Fermi level it is lowest (0.043) at +0.85 eV."]}, "run_times": {"this_property": ["Our DFT code, r²SCAN+rVV10 single point with density of states (12 atoms, 180 k-points, 1,089-point k-mesh for the density of states): 85 s on 16 vCPUs (Intel Xeon)."]}}